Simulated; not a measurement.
{"property": "binding of a point defect to a dislocation", "host": "GaP", "host_structure": "zinc-blende", "dislocation": "30° Shockley partial", "burgers_vector": "1/6⟨112⟩, 2.23 Å long", "line": "⟨110⟩", "glide_plane": "{111}", "core": "P core", "form": "glide set, with its core atoms paired along the line", "defect": "Au in place of Ga", "series": ["Substitutes for Ga, and its vacancy, at the 30° Shockley partial (P core) in GaP, by defect", "Au in place of Ga at the dislocations of GaP, by dislocation"], "definition": "The defect's energy in the perfect crystal less that at its best place found at the core, each over the same cell without it, so that a positive value means attraction. The defect is defined by the atoms added and removed, and may take any shape. The main value has the Fermi level at the middle of each method's own gap, and on each side the charge that HSE06 makes stable there, among those found. The cores' own bands keep their filling.", "cell": "A periodic cell of 576 atoms, 15.4 Å long along the line, has two straight dislocations of opposite sign, joined by a ribbon of intrinsic stacking fault. Each lies 19 Å from the nearest other, and the cell was strained to cancel its mean stress, except along the line. The two cores are chemically unlike, and can carry opposite charges, which shifts each one's electrostatic potential. One dislocation takes the defect.", "method": "Plane-wave PAW DFT in our DFT code, at 0 K, with no vibrations or spin–orbit coupling. Every run has a cutoff of 330 eV (the middle of its fade, and below the program's default for many elements) and Gaussian smearing of 0.01 eV. r²SCAN relaxed the structures, at its own lattice. The values in HSE06 and a dielectric-dependent r²SCAN hybrid (10.7% exact exchange, which is 1/ε∞ in r²SCAN) are single points on those. Each supercell's energy follows our DFT code's search for lower electronic states, magnetic ones included. The reference is a perfect supercell of 576 atoms with the same length along the line. Forces are under 0.02 eV/Å, at the k-point (¼, ¼, ¼). Charged cells have Kumagai and Oba's correction, with r²SCAN's static permittivity (a mean of 11.4), and the two cells are aligned by the potential at the atoms farthest from the cores. A charge counts only where our own test finds its carriers bound to the defect, and not spread through the cell or along a core. A carrier that only a hybrid's own relaxation would trap is missed.", "search": "At the core the learned potential PET-MAD made 67 relaxations, from unlike sites and from random leaps. At each charge of the main search another learned potential relaxed 47 starts. DFT relaxed 22 structures: the lowest of those and some sites picked for their strain or bonding, and at other charges its own lowest and some with a bond opened. The perfect crystal was searched likewise, with 8 in DFT.", "known_errors": "This kind of calculation missed its small check against measurements. In Si, r²SCAN binds neutral O 44% and neutral B 90% more strongly than measured, and neutral Au 53% more weakly, though measurements average over sites. A weaker check of sites, mostly against images of nitride alloys, passed with 9 of 10: in eight cases in GaN, AlN and diamond (four from one experiment) r²SCAN puts the solute on the observed side of the core, as its size alone would, and in GaN it picks the dislocation that gathers more Al, but not the one that gathers more Mg. Binding energies in other hosts, and the charge levels, are unchecked. In 15 repeats, a cell with 1.8 times the atoms changed r²SCAN's binding by 0.025 eV (3%) on average, and by up to 0.08 eV (20%) for a charged dopant in GaAs. In 5, a longer line changed it by 0.016 eV (1%) on average. In 29 random cases, two searches from different seeds, one twice as wide and neither with exchanges of atoms, gave main values within 0.05 eV in 25. For a vacancy and an interstitial in SiC they differed by 0.6 and 0.7 eV (19 and 66%). In 6 cases the energy at some charge differed by over 0.1 eV, so the other charges and the levels are less sure. On 67 bindings in 14 semiconductors, r²SCAN in VASP differed by 0.024 eV (2%) on average, and at most by 0.18 eV (43%), for Cu in InP. That leaves out five in which VASP ended in another spin state, and those in which it gave no value. In 58 tests of r²SCAN, PBEsol and RPBE on small cells, these settings gave forces within 0.5% of those at 600 eV with the default cores.", "doubts": ["A charged defect's binding here includes the electrostatic potential of a charged line, which depends on the distance to the other core, and in a real crystal on its screening."], "charge": {"at_the_core": -1, "in_the_perfect_crystal": -2}, "binding_energy_eV": {"r²SCAN": 1.09, "HSE06": 1.13, "dielectric-dependent r²SCAN hybrid": 1.13}, "agreement": "All find attraction. They span 0.04 eV, or 4% of their mean size.", "by_charge": {"+2": {"r²SCAN at the core": "changes the other dislocation's bonds, probably by passing carriers to it", "r²SCAN in the perfect crystal": "4 P at 2.40–2.41 Å, 0.0 μB, and metastable, as freeing carriers to a band gains 0.15 eV"}, "+1": {"r²SCAN at the core": "not calculated", "r²SCAN in the perfect crystal": "4 P at 2.41–2.42 Å, 3.0 μB"}, "0": {"r²SCAN at the core": "4 P at 2.42–2.44 Å, 0.0 μB", "r²SCAN in the perfect crystal": "4 P at 2.40–2.41 Å, 0.0 μB", "binding_eV": {"r²SCAN": 1.4, "HSE06": 1.49}}, "−1": {"r²SCAN at the core": "4 P at 2.42–2.46 Å, 1.0 μB", "r²SCAN in the perfect crystal": "4 P at 2.40–2.41 Å, 1.0 μB", "binding_eV": {"r²SCAN": 1.2, "HSE06": 1.25}}, "−2": {"r²SCAN at the core": "4 P at 2.42–2.45 Å, 0.0 μB", "r²SCAN in the perfect crystal": "4 P at 2.40 Å, 0.0 μB", "binding_eV": {"r²SCAN": 0.93, "HSE06": 0.93}}, "−3": {"r²SCAN at the core": "4 P at 2.42–2.44 Å, 1.0 μB, but not stable while the clean core is neutral, so the core itself may hold these carriers", "r²SCAN in the perfect crystal": "not calculated"}}, "charge_levels": {"about": "Transitions between the charges that count, in eV above the perfect crystal's valence edge, so with no shallow, hydrogen-like ones. HSE06 has only the charges that r²SCAN makes stable, or nearly so, in or near its gap, at the core or in the crystal. The core's are given only within the window in which the clean core stays neutral, as judged by the clean array's bands and by opening a bond to trap two carriers.", "r²SCAN": {"crystal's_gap": 1.85, "in_the_perfect_crystal": {"+1/0": 0.07, "0/−1": 0.4, "−1/−2": 0.81}, "window": [0.29, 1.0], "at_the_core": {"0/−1": 0.59}, "binding_eV_with_the_Fermi_level_at_the_window's_ends": [1.4, 1.01]}, "HSE06": {"crystal's_gap": 2.23, "in_the_perfect_crystal": {"+1/0": 0.13, "0/−1": 0.55, "−1/−2": 1.0}, "window": [0.36, 1.34], "at_the_core": {"0/−1": 0.79}, "binding_eV_with_the_Fermi_level_at_the_window's_ends": [1.49, 0.93]}}, "by_place": {"about": "r²SCAN's binding at each unlike place that it relaxed, with the charge 0 there and in the perfect crystal. It leaves out 1 where the defect didn't hold that charge or the other dislocation changed, which may be lower.", "columns": ["x from the core's middle (Å)", "y", "the clean site's volume (% over the crystal's)", "nearest atoms", "binding (eV)"], "rows": [[-2.1, 0.2, 8.9, "4 P at 2.42–2.44 Å", 1.4], [1.8, 0.1, 9.5, "4 P at 2.41–2.44 Å", 1.37], [2.0, 0.3, -0.3, "4 P at 2.36–2.49 Å", 0.4], [1.0, -6.3, -2.9, "4 P at 2.37–2.40 Å", 0.08], [-8.6, 9.7, 0.2, "4 P at 2.40–2.41 Å", 0.04, "between the dislocations"]]}, "structures_in_r²SCAN": {"about": "Of the main states. Atoms are given in Å from the guest, with z along the line, and at the core y normal to {111}. The crystal's nearest neighbours are 2.36 Å apart. A Löwdin charge depends on its basis, and suits only a comparison of the two places.", "clean_core": {"period_ang": 7.71, "in_7.71_ang_of_line": {"rings_of_3_4_5_or_7_atoms": {"5": 3}, "atoms_without_their_four_usual_neighbours": {"P bonded to 3 Ga and 1 P": 2}}, "shortest_and_longest_bonds_ang": {"Ga–P": [2.31, 2.46], "P–P": [2.26, 2.26]}, "least_and_greatest_bond_angle_deg": [90, 126]}, "at_the_core": {"ang_from_the_core's_middle": 1.7, "side": "level with its middle", "clean_site's_Voronoi_volume_percent_over_the_crystal's": 9.5, "clean_site's_neighbours": {"P": 4}, "electron's_potential_energy_at_the_clean_site_over_the_far_atoms'_eV": -0.38, "nearest_atoms": "4 P at 2.42–2.46 Å", "ang_off_its_site": 0.09, "host_atoms_that_moved_over_0.3_bonds": 0, "Lowdin_charge_e": 0.72, "moment_added_to_the_cell_muB": 1.0, "guest's_Hirshfeld_moment_muB": 0.24, "charge_correction_eV": 0.07, "atoms": ["Au 0.00 0.00 0.00", "P 1.20 -0.66 -1.99", "P 1.32 -0.85 1.85", "P -1.97 -0.85 1.17", "P -0.25 2.37 -0.61", "Ga -1.36 3.14 1.26", "Ga 0.19 0.04 3.68", "Ga -1.94 -3.11 0.42", "Ga 2.00 3.17 -0.46", "Ga 1.34 -3.01 -1.86", "Ga 3.44 0.06 1.73", "Ga 1.40 -3.16 2.03", "Ga 3.40 0.09 -2.13", "Ga 0.23 0.09 -4.00", "P -1.93 -0.92 3.41", "P -0.15 2.37 3.28", "Ga -4.03 0.11 0.73", "P -0.88 -3.77 -1.64"]}, "in_the_perfect_crystal": {"nearest_atoms": "4 P at 2.40 Å", "ang_off_its_site": 0.01, "host_atoms_that_moved_over_0.3_bonds": 0, "Lowdin_charge_e": 0.7, "moment_added_to_the_cell_muB": 0.0, "charge_correction_eV": 0.27, "atoms": ["Au 0.00 0.00 0.00", "P 1.14 -0.80 1.95", "P -2.26 -0.80 0.00", "P 0.00 2.40 0.00", "P 1.14 -0.80 -1.95", "Ga 0.04 -0.03 3.83", "Ga 0.04 -0.03 -3.83", "Ga -3.34 -0.03 1.89", "Ga -1.08 3.16 1.89", "Ga -3.34 -0.03 -1.89", "Ga -1.08 3.16 -1.89", "Ga 2.18 3.16 0.00", "Ga -2.25 -3.11 0.00", "Ga 3.31 -0.03 1.95", "Ga 1.13 -3.11 1.95", "Ga 3.31 -0.03 -1.95", "Ga 1.13 -3.11 -1.95"]}}, "run_times": ["r²SCAN relaxation of the host alone in the dipole's cell, with a search for lower electronic states, in our DFT code (576 atoms): 46 s on one H200.", "a search of a defect's sites and shapes, with the learned potential PET-MAD, 2 runs (576 atoms): 190 to 219 s each on 16 vCPUs (AMD EPYC).", "r²SCAN relaxation of the defect in the dipole's cell, with a search for lower electronic states, in our DFT code, 22 runs (576 atoms): 54 to 387 s each on one H100.", "relaxations with a learned potential, and not DFT, 10 runs (576 atoms): 3 to 10 s each on one shared H100.", "HSE06 single point of the defect in the dipole's cell, with a search for lower electronic states, in our DFT code, 4 runs (576 atoms): 105 to 113 s each on one H100.", "HSE06 single point of the host alone in the dipole's cell, with a search for lower electronic states, in our DFT code (576 atoms): 86 s on one H100.", "r²SCAN relaxation of carriers that the clean core traps, in the dipole's cell, with a search for lower electronic states, in our DFT code, 2 runs (576 atoms): 45 to 58 s each on one H200.", "HSE06 single point of carriers that the clean core traps, in the dipole's cell, with a search for lower electronic states, in our DFT code (576 atoms): 82 s on one H200.", "dielectric-dependent r²SCAN hybrid single point of the defect in the dipole's cell, with a search for lower electronic states, in our DFT code (576 atoms): 159 s on one H100.", "dielectric-dependent r²SCAN hybrid single point of the host alone in the dipole's cell, with a search for lower electronic states, in our DFT code (576 atoms): 116 s on one H200.", "r²SCAN relaxation of the host alone in the perfect supercell, with a search for lower electronic states, in our DFT code (576 atoms): 35 s on one H200.", "r²SCAN relaxation of the defect in the perfect supercell, with a search for lower electronic states, in our DFT code, 8 runs (576 atoms): 53 to 349 s each on one H100.", "HSE06 single point of the defect in the perfect supercell, with a search for lower electronic states, in our DFT code, 5 runs (576 atoms): 109 to 2,693 s each on one H100.", "HSE06 single point of the host alone in the perfect supercell, with a search for lower electronic states, in our DFT code (576 atoms): 79 s on one H200.", "dielectric-dependent r²SCAN hybrid single point of the defect in the perfect supercell, with a search for lower electronic states, in our DFT code (576 atoms): 132 s on one H100.", "dielectric-dependent r²SCAN hybrid single point of the host alone in the perfect supercell, with a search for lower electronic states, in our DFT code (576 atoms): 112 s on one H200."]}